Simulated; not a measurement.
{"material": "amorphous B₀.₇La₀.₃O₁.₅ on 4H-SiC", "family": "amorphous insulators on GaN and silicon carbide", "design": {"channel": "4H-SiC", "host": "B", "guest": "La", "share": 0.3, "nitrogen": 0}, "what": "one periodic stack of amorphous B₀.₇La₀.₃O₁.₅ and 4H-SiC(0001), with two interfaces", "formula": "La13B31C120H24O78Si120", "method": "Quenched from the melt with the learned potential PET-MAD, and partly relaxed in r²SCAN with the channel's inner planes held. The barriers use this stack's line-up, HSE06 edges for the channel, and dielectric-dependent PBE0 edges for the vibrating glass. The channel is two mirrored halves, whose backs are capped with hydrogen and face each other across a gap.", "check_against_measurements": {"summary": "Barriers for holes were compared with 18 photoemission values from three groups, mostly of simple oxides on GaN. A change of insulator within one group's values was 0.63 eV off, against 1.03 eV for predicting no change, but among the metal oxides alone it was hardly better than predicting no change. Barriers for electrons failed the same check (1.6 eV off, no better than no change), and oxynitrides, the interface's own dipole and the other properties are unchecked.", "properties": {"barrier for holes": {"bar": "missed, with an error in a change of 0.63 eV, where 0.5 was allowed and predicting no change gives 1.03", "least_change_taken_as_resolved": "0.65 eV"}}, "failed": {"barrier for electrons": "an error in a change of 1.63 eV, against a bar of 0.50 and 1.60 for predicting no change"}}, "known_limit": "Against 12 measured cases on GaN and SiC, ten of this method's conduction edges were within about 0.8 eV, as often high as low. MgO's was about 3 eV too low, and that of an oxide of Al and Ti 1.5 eV too high. So a change in the barrier for electrons between insulators was no better than predicting none.", "caveats": ["By our own rule, a cell is partly crystallised if its cations' strongest Bragg peak is over half a perfect crystal's. Glassy ones have 0.15 to 0.4 of it, and some lie between.", "The hybrid's gaps of these glasses can miss those of real films by about 2 eV either way. Silica's is 9.9 eV against a measured 8.9 (Afanas'ev and Stesmans, 2000), and MgO's barriers on GaN are 2.3 eV for holes and 0.1 for electrons, against a measured 1.2 and 2.8 (Supardan and colleagues, 2019)."], "quench_ps": 14.1, "partly_crystallised": false, "strongest_bragg_peak_of_the_cations": 0.164, "barriers_ev": {"electrons": 1.976, "holes": 2.481}, "r2scan_gap_at_one_k_point_ev": 2.906, "largest_force_left_ev_angstrom": 0.213, "structure_from_learned_potential": {"lattice_angstrom": [[9.228, 5.328, 0.0], [-9.228, 5.328, 0.0], [0.0, 0.0, 45.281]], "sites_fractional": [["Si", 0.9998, 0.5009, 0.6065], ["Si", 0.1592, 0.8319, 0.6047], ["Si", 0.0054, 0.0102, 0.6035], ["Si", 0.1712, 0.339, 0.6027], ["Si", 0.3354, 0.6585, 0.6071], ["Si", 0.3258, 0.1682, 0.6056], ["Si", 0.4952, 0.4987, 0.6046], ["Si", 0.6705, 0.8392, 0.6049], ["Si", 0.4994, 0.0012, 0.6069], ["Si", 0.6659, 0.332, 0.6045], ["Si", 0.8332, 0.6697, 0.6038], ["Si", 0.8313, 0.1637, 0.6042], ["C", 0.1684, 0.6676, 0.5933], ["C", 0.3299, 0.9999, 0.5934], ["C", 0.1675, 0.1712, 0.589], ["C", 0.3346, 0.5017, 0.5886], ["C", 0.4988, 0.8329, 0.5929], ["C", 0.4979, 0.3314, 0.592], ["C", 0.6652, 0.6677, 0.5921], ["C", 0.8357, 0.0016, 0.59], ["C", 0.6654, 0.1654, 0.591], ["C", 0.8339, 0.5016, 0.5916], ["C", 0.9991, 0.8375, 0.5905], ["C", 0.9983, 0.3342, 0.5922], ["Si", 0.1673, 0.6667, 0.5504], ["Si", 0.3328, 0.9999, 0.5503], ["Si", 0.1671, 0.1676, 0.5485], ["Si", 0.3338, 0.5007, 0.5485], ["Si", 0.4993, 0.8329, 0.5505], ["Si", 0.499, 0.3326, 0.5499], ["Si", 0.6659, 0.6669, 0.5498], ["Si", 0.8338, 0.0002, 0.549], ["Si", 0.6662, 0.166, 0.5496], ["Si", 0.8337, 0.5001, 0.5497], ["Si", 0.0001, 0.8343, 0.5491], ["Si", 0.9994, 0.3337, 0.5498], ["C", 0.1667, 0.5, 0.5358], ["C", 0.3333, 0.8333, 0.5358], ["C", 0.1667, 1.0, 0.5358], ["C", 0.3333, 0.3333, 0.5358], ["C", 0.5, 0.6667, 0.5358], ["C", 0.5, 0.1667, 0.5358], ["C", 0.6667, 0.5, 0.5358], ["C", 0.8333, 0.8333, 0.5358], ["C", 0.6667, 1.0, 0.5358], ["C", 0.8333, 0.3333, 0.5358], ["C", 0.0, 0.6667, 0.5358], ["C", 0.0, 0.1667, 0.5358], ["Si", 0.1667, 0.5, 0.494], ["Si", 0.3333, 0.8333, 0.494], ["Si", 0.1667, 1.0, 0.494], ["Si", 0.3333, 0.3333, 0.494], ["Si", 0.5, 0.6667, 0.494], ["Si", 0.5, 0.1667, 0.494], ["Si", 0.6667, 0.5, 0.494], ["Si", 0.8333, 0.8333, 0.494], ["Si", 0.6667, 1.0, 0.494], ["Si", 0.8333, 0.3333, 0.494], ["Si", 0.0, 0.6667, 0.494], ["Si", 0.0, 0.1667, 0.494], ["C", 0.1667, 0.6667, 0.4801], ["C", 0.3333, 0.0, 0.4801], ["C", 0.1667, 0.1667, 0.4801], ["C", 0.3333, 0.5, 0.4801], ["C", 0.5, 0.8333, 0.4801], ["C", 0.5, 0.3333, 0.4801], ["C", 0.6667, 0.6667, 0.4801], ["C", 0.8333, 0.0, 0.4801], ["C", 0.6667, 0.1667, 0.4801], ["C", 0.8333, 0.5, 0.4801], ["C", 0.0, 0.8333, 0.4801], ["C", 0.0, 0.3333, 0.4801], ["Si", 0.1667, 0.6667, 0.4384], ["Si", 0.3333, 0.0, 0.4384], ["Si", 0.1667, 0.1667, 0.4384], ["Si", 0.3333, 0.5, 0.4384], ["Si", 0.5, 0.8333, 0.4384], ["Si", 0.5, 0.3333, 0.4384], ["Si", 0.6667, 0.6667, 0.4384], ["Si", 0.8333, 0.0, 0.4384], ["Si", 0.6667, 0.1667, 0.4384], ["Si", 0.8333, 0.5, 0.4384], ["Si", 0.0, 0.8333, 0.4384], ["Si", 0.0, 0.3333, 0.4384], ["C", 1.0, 0.5, 0.4246], ["C", 0.1667, 0.8333, 0.4246], ["C", 0.0, 0.0, 0.4246], ["C", 0.1667, 0.3333, 0.4246], ["C", 0.3333, 0.6667, 0.4246], ["C", 0.3333, 0.1667, 0.4246], ["C", 0.5, 0.5, 0.4246], ["C", 0.6667, 0.8333, 0.4246], ["C", 0.5, 1.0, 0.4246], ["C", 0.6667, 0.3333, 0.4246], ["C", 0.8333, 0.6667, 0.4246], ["C", 0.8333, 0.1667, 0.4246], ["Si", 1.0, 0.5, 0.3828], ["Si", 0.1667, 0.8333, 0.3828], ["Si", 0.0, 0.0, 0.3828], ["Si", 0.1667, 0.3333, 0.3828], ["Si", 0.3333, 0.6667, 0.3828], ["Si", 0.3333, 0.1667, 0.3828], ["Si", 0.5, 0.5, 0.3828], ["Si", 0.6667, 0.8333, 0.3828], ["Si", 0.5, 1.0, 0.3828], ["Si", 0.6667, 0.3333, 0.3828], ["Si", 0.8333, 0.6667, 0.3828], ["Si", 0.8333, 0.1667, 0.3828], ["C", 0.1667, 0.6667, 0.3689], ["C", 0.3333, 0.0, 0.3689], ["C", 0.1667, 0.1667, 0.3689], ["C", 0.3333, 0.5, 0.3689], ["C", 0.5, 0.8333, 0.3689], ["C", 0.5, 0.3333, 0.3689], ["C", 0.6667, 0.6667, 0.3689], ["C", 0.8333, 0.0, 0.3689], ["C", 0.6667, 0.1667, 0.3689], ["C", 0.8333, 0.5, 0.3689], ["C", 0.0, 0.8333, 0.3689], ["C", 0.0, 0.3333, 0.3689], ["H", 0.1667, 0.6667, 0.3452], ["H", 0.3333, 0.0, 0.3452], ["H", 0.1667, 0.1667, 0.3452], ["H", 0.3333, 0.5, 0.3452], ["H", 0.5, 0.8333, 0.3452], ["H", 0.5, 0.3333, 0.3452], ["H", 0.6667, 0.6667, 0.3452], ["H", 0.8333, 0.0, 0.3452], ["H", 0.6667, 0.1667, 0.3452], ["H", 0.8333, 0.5, 0.3452], ["H", 0.0, 0.8333, 0.3452], ["H", 0.0, 0.3333, 0.3452], ["Si", 0.9989, 0.5073, 0.998], ["Si", 0.1623, 0.8303, 0.0006], ["Si", 0.9975, 0.9973, 0.9998], ["Si", 0.1655, 0.3292, 0.9979], ["Si", 0.335, 0.6679, 0.9987], ["Si", 0.3328, 0.1674, 0.0025], ["Si", 0.4977, 0.4943, 0.0006], ["Si", 0.668, 0.8408, 0.0011], ["Si", 0.4975, 1.0, 0.9991], ["Si", 0.6572, 0.3314, 0.9993], ["Si", 0.8361, 0.6683, 0.0003], ["Si", 0.8313, 0.1656, 0.0014], ["C", 0.1669, 0.6659, 0.0136], ["C", 0.3305, 0.9978, 0.0135], ["C", 0.1636, 0.1646, 0.014], ["C", 0.3319, 0.4984, 0.0127], ["C", 0.4994, 0.8348, 0.0139], ["C", 0.4986, 0.3328, 0.016], ["C", 0.6659, 0.6683, 0.0117], ["C", 0.8345, 0.0021, 0.015], ["C", 0.6643, 0.1679, 0.0132], ["C", 0.8288, 0.4976, 0.013], ["C", 0.9984, 0.8331, 0.0149], ["C", 0.9996, 0.3368, 0.0112], ["Si", 0.1667, 0.6662, 0.0553], ["Si", 0.3327, 0.999, 0.0555], ["Si", 0.1658, 0.1664, 0.0556], ["Si", 0.3327, 0.4994, 0.055], ["Si", 0.4996, 0.8336, 0.0555], ["Si", 0.5001, 0.3334, 0.0566], ["Si", 0.6666, 0.667, 0.0552], ["Si", 0.8337, 0.0004, 0.0562], ["Si", 0.666, 0.1671, 0.0554], ["Si", 0.8326, 0.4992, 0.0552], ["Si", 0.9999, 0.8335, 0.056], ["Si", 0.0004, 0.3347, 0.0547], ["C", 0.1667, 0.5, 0.0694], ["C", 0.3333, 0.8333, 0.0694], ["C", 0.1667, 1.0, 0.0694], ["C", 0.3333, 0.3333, 0.0694], ["C", 0.5, 0.6667, 0.0694], ["C", 0.5, 0.1667, 0.0694], ["C", 0.6667, 0.5, 0.0694], ["C", 0.8333, 0.8333, 0.0694], ["C", 0.6667, 1.0, 0.0694], ["C", 0.8333, 0.3333, 0.0694], ["C", 0.0, 0.6667, 0.0694], ["C", 0.0, 0.1667, 0.0694], ["Si", 0.1667, 0.5, 0.1112], ["Si", 0.3333, 0.8333, 0.1112], ["Si", 0.1667, 1.0, 0.1112], ["Si", 0.3333, 0.3333, 0.1112], ["Si", 0.5, 0.6667, 0.1112], ["Si", 0.5, 0.1667, 0.1112], ["Si", 0.6667, 0.5, 0.1112], ["Si", 0.8333, 0.8333, 0.1112], ["Si", 0.6667, 1.0, 0.1112], ["Si", 0.8333, 0.3333, 0.1112], ["Si", 0.0, 0.6667, 0.1112], ["Si", 0.0, 0.1667, 0.1112], ["C", 0.1667, 0.6667, 0.1251], ["C", 0.3333, 0.0, 0.1251], ["C", 0.1667, 0.1667, 0.1251], ["C", 0.3333, 0.5, 0.1251], ["C", 0.5, 0.8333, 0.1251], ["C", 0.5, 0.3333, 0.1251], ["C", 0.6667, 0.6667, 0.1251], ["C", 0.8333, 0.0, 0.1251], ["C", 0.6667, 0.1667, 0.1251], ["C", 0.8333, 0.5, 0.1251], ["C", 0.0, 0.8333, 0.1251], ["C", 0.0, 0.3333, 0.1251], ["Si", 0.1667, 0.6667, 0.1668], ["Si", 0.3333, 0.0, 0.1668], ["Si", 0.1667, 0.1667, 0.1668], ["Si", 0.3333, 0.5, 0.1668], ["Si", 0.5, 0.8333, 0.1668], ["Si", 0.5, 0.3333, 0.1668], ["Si", 0.6667, 0.6667, 0.1668], ["Si", 0.8333, 0.0, 0.1668], ["Si", 0.6667, 0.1667, 0.1668], ["Si", 0.8333, 0.5, 0.1668], ["Si", 0.0, 0.8333, 0.1668], ["Si", 0.0, 0.3333, 0.1668], ["C", 1.0, 0.5, 0.1806], ["C", 0.1667, 0.8333, 0.1806], ["C", 0.0, 0.0, 0.1806], ["C", 0.1667, 0.3333, 0.1806], ["C", 0.3333, 0.6667, 0.1806], ["C", 0.3333, 0.1667, 0.1806], ["C", 0.5, 0.5, 0.1806], ["C", 0.6667, 0.8333, 0.1806], ["C", 0.5, 1.0, 0.1806], ["C", 0.6667, 0.3333, 0.1806], ["C", 0.8333, 0.6667, 0.1806], ["C", 0.8333, 0.1667, 0.1806], ["Si", 1.0, 0.5, 0.2224], ["Si", 0.1667, 0.8333, 0.2224], ["Si", 0.0, 0.0, 0.2224], ["Si", 0.1667, 0.3333, 0.2224], ["Si", 0.3333, 0.6667, 0.2224], ["Si", 0.3333, 0.1667, 0.2224], ["Si", 0.5, 0.5, 0.2224], ["Si", 0.6667, 0.8333, 0.2224], ["Si", 0.5, 1.0, 0.2224], ["Si", 0.6667, 0.3333, 0.2224], ["Si", 0.8333, 0.6667, 0.2224], ["Si", 0.8333, 0.1667, 0.2224], ["C", 0.1667, 0.6667, 0.2364], ["C", 0.3333, 0.0, 0.2364], ["C", 0.1667, 0.1667, 0.2364], ["C", 0.3333, 0.5, 0.2364], ["C", 0.5, 0.8333, 0.2364], ["C", 0.5, 0.3333, 0.2364], ["C", 0.6667, 0.6667, 0.2364], ["C", 0.8333, 0.0, 0.2364], ["C", 0.6667, 0.1667, 0.2364], ["C", 0.8333, 0.5, 0.2364], ["C", 0.0, 0.8333, 0.2364], ["C", 0.0, 0.3333, 0.2364], ["H", 0.1667, 0.6667, 0.26], ["H", 0.3333, 0.0, 0.26], ["H", 0.1667, 0.1667, 0.26], ["H", 0.3333, 0.5, 0.26], ["H", 0.5, 0.8333, 0.26], ["H", 0.5, 0.3333, 0.26], ["H", 0.6667, 0.6667, 0.26], ["H", 0.8333, 0.0, 0.26], ["H", 0.6667, 0.1667, 0.26], ["H", 0.8333, 0.5, 0.26], ["H", 0.0, 0.8333, 0.26], ["H", 0.0, 0.3333, 0.26], ["O", 0.173, 0.8223, 0.7747], ["O", 0.9882, 0.9889, 0.9639], ["O", 0.4687, 0.49, 0.6399], ["O", 0.3114, 0.9377, 0.6753], ["La", 0.3343, 0.3062, 0.8], ["O", 0.212, 0.9158, 0.9021], ["B", 0.3685, 0.5929, 0.7605], ["B", 0.645, 0.9763, 0.7026], ["O", 0.013, 0.3737, 0.7559], ["O", 0.0891, 0.6768, 0.877], ["O", 0.6076, 0.1616, 0.8879], ["O", 0.8207, 0.1373, 0.6402], ["O", 0.8001, 0.6838, 0.8716], ["O", 0.1619, 0.348, 0.7206], ["B", 0.2065, 0.3221, 0.6942], ["O", 0.7064, 0.0107, 0.9219], ["B", 0.8089, 0.4817, 0.7045], ["La", 0.5242, 0.4458, 0.7241], ["O", 0.682, 0.4262, 0.6871], ["O", 0.3248, 0.4438, 0.6825], ["O", 0.4968, 0.4621, 0.9646], ["O", 0.8484, 0.6893, 0.6398], ["O", 0.8413, 0.2931, 0.8274], ["B", 0.1108, 0.5733, 0.8926], ["La", 0.2384, 0.7225, 0.8205], ["O", 0.4297, 0.5106, 0.7666], ["O", 0.1459, 0.8807, 0.8319], ["B", 0.046, 0.3189, 0.8797], ["B", 0.0229, 0.5506, 0.671], ["La", 0.9095, 0.8244, 0.8299], ["O", 0.4557, 0.8529, 0.7927], ["O", 0.7636, 0.0047, 0.6847], ["O", 0.8182, 0.5868, 0.8105], ["B", 0.1612, 0.1429, 0.6536], ["O", 0.971, 0.8199, 0.6833], ["O", 0.8636, 0.6757, 0.9642], ["B", 0.0363, 0.2788, 0.7378], ["O", 0.714, 0.4776, 0.9034], ["O", 0.3334, 0.6158, 0.6419], ["B", 0.3345, 0.4795, 0.6509], ["La", 0.7787, 0.2942, 0.9225], ["O", 0.5015, 0.0016, 0.9635], ["O", 0.0828, 0.3841, 0.8495], ["O", 0.9456, 0.1381, 0.7369], ["O", 0.1357, 0.8084, 0.9647], ["O", 0.4225, 0.6976, 0.8479], ["O", 0.1547, 0.305, 0.8946], ["B", 0.4279, 0.5827, 0.8506], ["O", 0.0443, 0.4785, 0.8049], ["O", 0.3472, 0.6737, 0.9629], ["O", 0.6849, 0.8746, 0.9646], ["O", 0.5965, 0.3647, 0.8055], ["La", 0.7629, 0.7524, 0.9213], ["O", 0.6496, 0.1083, 0.787], ["B", 0.0034, 0.6849, 0.9532], ["O", 0.9473, 0.9824, 0.8936], ["La", 0.3325, 0.4891, 0.9276], ["La", 0.4679, 0.2588, 0.8754], ["O", 0.904, 0.1801, 0.8791], ["O", 0.9985, 0.7036, 0.9217], ["O", 0.6733, 0.3333, 0.64], ["B", 0.9656, 0.7782, 0.6562], ["O", 0.5388, 0.6994, 0.9118], ["O", 0.2894, 0.1635, 0.6412], ["O", 0.9924, 0.5402, 0.9619], ["B", 0.4675, 0.0304, 0.6718], ["O", 0.3592, 0.2199, 0.7528], ["La", 0.1489, 0.1056, 0.9276], ["O", 0.4331, 0.7048, 0.7404], ["O", 0.6521, 0.7035, 0.7261], ["O", 0.4313, 0.3053, 0.923], ["O", 0.6197, 0.3226, 0.9625], ["O", 0.1124, 0.8161, 0.6421], ["O", 0.2448, 0.5751, 0.774], ["O", 0.4337, 0.4671, 0.8502], ["O", 0.3533, 0.1888, 0.9667], ["O", 0.2689, 0.1339, 0.8414], ["B", 0.1182, 0.4328, 0.7812], ["O", 0.1667, 0.3153, 0.9622], ["B", 0.5751, 0.7692, 0.7324], ["La", 0.7939, 0.3738, 0.7732], ["O", 0.9979, 0.5011, 0.6426], ["B", 0.2724, 0.0072, 0.8389], ["B", 0.7334, 0.0094, 0.9505], ["O", 0.2425, 0.6272, 0.9044], ["B", 0.2019, 0.8131, 0.6679], ["O", 0.1982, 0.3535, 0.6381], ["B", 0.891, 0.0431, 0.8755], ["B", 0.5427, 0.9811, 0.785], ["B", 0.2536, 0.9262, 0.7526], ["B", 0.6194, 0.3063, 0.6677], ["O", 0.5102, 0.0089, 0.6422], ["O", 0.696, 0.8731, 0.6406], ["O", 0.925, 0.4757, 0.6927], ["B", 0.7016, 0.4705, 0.8223], ["O", 0.9451, 0.8452, 0.775], ["O", 0.6515, 0.9209, 0.7301], ["La", 0.664, 0.0789, 0.8455], ["O", 0.692, 0.443, 0.8528], ["O", 0.8103, 0.9677, 0.8509], ["O", 0.1457, 0.6784, 0.6792], ["La", 0.4369, 0.8567, 0.9233], ["B", 0.0633, 0.8541, 0.7649], ["B", 0.1069, 0.7774, 0.9006], ["O", 0.03, 0.0416, 0.6397], ["O", 0.5329, 0.9863, 0.6946], ["B", 0.4771, 0.3186, 0.9534], ["O", 0.3998, 0.0053, 0.8414], ["O", 0.8017, 0.5291, 0.7315], ["B", 0.7586, 0.0061, 0.6541], ["O", 0.1477, 0.1832, 0.6824], ["O", 0.1467, 0.3272, 0.7915], ["O", 0.1392, 0.9313, 0.7387], ["O", 0.3966, 0.0154, 0.7514], ["O", 0.005, 0.428, 0.895], ["B", 0.4509, 0.1677, 0.7483], ["La", 0.8992, 0.9206, 0.7207], ["B", 0.9865, 0.3771, 0.8288], ["O", 0.8155, 0.1438, 0.9646], ["O", 0.5109, 0.182, 0.6779], ["O", 0.5899, 0.2587, 0.7418], ["B", 0.7455, 0.5407, 0.8766]]}, "structure_after_r2scan": {"lattice_angstrom": [[9.228, 5.328, 0.0], [-9.228, 5.328, 0.0], [0.0, 0.0, 45.281]], "sites_fractional": [["Si", 0.0017, 0.5002, 0.6064], ["Si", 0.1622, 0.8332, 0.6046], ["Si", 0.0066, 0.0108, 0.6043], ["Si", 0.1674, 0.331, 0.6027], ["Si", 0.3367, 0.6586, 0.6064], ["Si", 0.3276, 0.1688, 0.6058], ["Si", 0.4989, 0.5001, 0.6044], ["Si", 0.672, 0.8396, 0.6048], ["Si", 0.4997, 0.0005, 0.6069], ["Si", 0.6669, 0.3323, 0.6049], ["Si", 0.8359, 0.6709, 0.6043], ["Si", 0.8313, 0.1633, 0.6042], ["C", 0.1701, 0.6676, 0.5934], ["C", 0.3319, 0.0006, 0.5933], ["C", 0.1683, 0.1684, 0.5884], ["C", 0.3334, 0.4981, 0.5895], ["C", 0.4996, 0.8322, 0.5928], ["C", 0.5001, 0.333, 0.592], ["C", 0.6675, 0.6685, 0.5921], ["C", 0.8366, 0.0016, 0.59], ["C", 0.6656, 0.1657, 0.5913], ["C", 0.8354, 0.5018, 0.5922], ["C", 0.0009, 0.8377, 0.5908], ["C", 0.9987, 0.3336, 0.592], ["Si", 0.1677, 0.6668, 0.5503], ["Si", 0.3329, 0.0001, 0.5503], ["Si", 0.1669, 0.1668, 0.5484], ["Si", 0.3334, 0.4996, 0.5489], ["Si", 0.4996, 0.8328, 0.5503], ["Si", 0.4994, 0.3328, 0.5499], ["Si", 0.6667, 0.6671, 0.5498], ["Si", 0.8343, 0.0003, 0.5491], ["Si", 0.6662, 0.166, 0.5497], ["Si", 0.8339, 0.5001, 0.55], ["Si", 0.0003, 0.8347, 0.5493], ["Si", 0.9993, 0.3332, 0.5498], ["C", 0.1667, 0.5, 0.5358], ["C", 0.3333, 0.8333, 0.5358], ["C", 0.1667, 1.0, 0.5358], ["C", 0.3333, 0.3333, 0.5358], ["C", 0.5, 0.6667, 0.5358], ["C", 0.5, 0.1667, 0.5358], ["C", 0.6667, 0.5, 0.5358], ["C", 0.8333, 0.8333, 0.5358], ["C", 0.6667, 1.0, 0.5358], ["C", 0.8333, 0.3333, 0.5358], ["C", 0.0, 0.6667, 0.5358], ["C", 0.0, 0.1667, 0.5358], ["Si", 0.1667, 0.5, 0.494], ["Si", 0.3333, 0.8333, 0.494], ["Si", 0.1667, 1.0, 0.494], ["Si", 0.3333, 0.3333, 0.494], ["Si", 0.5, 0.6667, 0.494], ["Si", 0.5, 0.1667, 0.494], ["Si", 0.6667, 0.5, 0.494], ["Si", 0.8333, 0.8333, 0.494], ["Si", 0.6667, 1.0, 0.494], ["Si", 0.8333, 0.3333, 0.494], ["Si", 0.0, 0.6667, 0.494], ["Si", 0.0, 0.1667, 0.494], ["C", 0.1667, 0.6667, 0.4801], ["C", 0.3333, 0.0, 0.4801], ["C", 0.1667, 0.1667, 0.4801], ["C", 0.3333, 0.5, 0.4801], ["C", 0.5, 0.8333, 0.4801], ["C", 0.5, 0.3333, 0.4801], ["C", 0.6667, 0.6667, 0.4801], ["C", 0.8333, 0.0, 0.4801], ["C", 0.6667, 0.1667, 0.4801], ["C", 0.8333, 0.5, 0.4801], ["C", 0.0, 0.8333, 0.4801], ["C", 0.0, 0.3333, 0.4801], ["Si", 0.1667, 0.6667, 0.4384], ["Si", 0.3333, 0.0, 0.4384], ["Si", 0.1667, 0.1667, 0.4384], ["Si", 0.3333, 0.5, 0.4384], ["Si", 0.5, 0.8333, 0.4384], ["Si", 0.5, 0.3333, 0.4384], ["Si", 0.6667, 0.6667, 0.4384], ["Si", 0.8333, 0.0, 0.4384], ["Si", 0.6667, 0.1667, 0.4384], ["Si", 0.8333, 0.5, 0.4384], ["Si", 0.0, 0.8333, 0.4384], ["Si", 0.0, 0.3333, 0.4384], ["C", 1.0, 0.5, 0.4246], ["C", 0.1667, 0.8333, 0.4246], ["C", 0.0, 0.0, 0.4246], ["C", 0.1667, 0.3333, 0.4246], ["C", 0.3333, 0.6667, 0.4246], ["C", 0.3333, 0.1667, 0.4246], ["C", 0.5, 0.5, 0.4246], ["C", 0.6667, 0.8333, 0.4246], ["C", 0.5, 1.0, 0.4246], ["C", 0.6667, 0.3333, 0.4246], ["C", 0.8333, 0.6667, 0.4246], ["C", 0.8333, 0.1667, 0.4246], ["Si", 1.0, 0.5, 0.3828], ["Si", 0.1667, 0.8333, 0.3828], ["Si", 0.0, 0.0, 0.3828], ["Si", 0.1667, 0.3333, 0.3828], ["Si", 0.3333, 0.6667, 0.3828], ["Si", 0.3333, 0.1667, 0.3828], ["Si", 0.5, 0.5, 0.3828], ["Si", 0.6667, 0.8333, 0.3828], ["Si", 0.5, 1.0, 0.3828], ["Si", 0.6667, 0.3333, 0.3828], ["Si", 0.8333, 0.6667, 0.3828], ["Si", 0.8333, 0.1667, 0.3828], ["C", 0.1667, 0.6667, 0.3689], ["C", 0.3333, 0.0, 0.3689], ["C", 0.1667, 0.1667, 0.3689], ["C", 0.3333, 0.5, 0.3689], ["C", 0.5, 0.8333, 0.3689], ["C", 0.5, 0.3333, 0.3689], ["C", 0.6667, 0.6667, 0.3689], ["C", 0.8333, 0.0, 0.3689], ["C", 0.6667, 0.1667, 0.3689], ["C", 0.8333, 0.5, 0.3689], ["C", 0.0, 0.8333, 0.3689], ["C", 0.0, 0.3333, 0.3689], ["H", 0.1667, 0.6667, 0.3452], ["H", 0.3333, 0.0, 0.3452], ["H", 0.1667, 0.1667, 0.3452], ["H", 0.3333, 0.5, 0.3452], ["H", 0.5, 0.8333, 0.3452], ["H", 0.5, 0.3333, 0.3452], ["H", 0.6667, 0.6667, 0.3452], ["H", 0.8333, 0.0, 0.3452], ["H", 0.6667, 0.1667, 0.3452], ["H", 0.8333, 0.5, 0.3452], ["H", 0.0, 0.8333, 0.3452], ["H", 0.0, 0.3333, 0.3452], ["Si", 0.9989, 0.5052, 0.9986], ["Si", 0.1624, 0.8289, 0.001], ["Si", 0.9986, 0.9966, 0.9999], ["Si", 0.1655, 0.328, 0.9981], ["Si", 0.335, 0.6663, 0.9986], ["Si", 0.3337, 0.1664, 0.0028], ["Si", 0.4982, 0.4932, 0.0009], ["Si", 0.6684, 0.8395, 0.0012], ["Si", 0.4976, 0.9983, 0.9991], ["Si", 0.6588, 0.3305, 1.0], ["Si", 0.8363, 0.6673, 0.0006], ["Si", 0.8315, 0.1641, 0.0017], ["C", 0.1675, 0.6647, 0.0138], ["C", 0.3307, 0.9967, 0.0136], ["C", 0.1645, 0.1638, 0.0141], ["C", 0.3324, 0.4976, 0.0128], ["C", 0.4995, 0.8331, 0.0139], ["C", 0.4993, 0.3319, 0.0163], ["C", 0.6663, 0.6675, 0.0118], ["C", 0.8351, 0.001, 0.0151], ["C", 0.6648, 0.1665, 0.0134], ["C", 0.8293, 0.4969, 0.0135], ["C", 0.9987, 0.8324, 0.0151], ["C", 0.9995, 0.3351, 0.0116], ["Si", 0.1669, 0.6659, 0.0553], ["Si", 0.3326, 0.9987, 0.0555], ["Si", 0.1659, 0.1661, 0.0555], ["Si", 0.3328, 0.4993, 0.0549], ["Si", 0.4995, 0.8332, 0.0554], ["Si", 0.5001, 0.3332, 0.0567], ["Si", 0.6666, 0.6669, 0.0551], ["Si", 0.8339, 0.0001, 0.0561], ["Si", 0.666, 0.1668, 0.0554], ["Si", 0.8325, 0.499, 0.0553], ["Si", 0.9999, 0.8335, 0.056], ["Si", 0.0003, 0.3344, 0.0547], ["C", 0.1667, 0.5, 0.0694], ["C", 0.3333, 0.8333, 0.0694], ["C", 0.1667, 1.0, 0.0694], ["C", 0.3333, 0.3333, 0.0694], ["C", 0.5, 0.6667, 0.0694], ["C", 0.5, 0.1667, 0.0694], ["C", 0.6667, 0.5, 0.0694], ["C", 0.8333, 0.8333, 0.0694], ["C", 0.6667, 1.0, 0.0694], ["C", 0.8333, 0.3333, 0.0694], ["C", 0.0, 0.6667, 0.0694], ["C", 0.0, 0.1667, 0.0694], ["Si", 0.1667, 0.5, 0.1112], ["Si", 0.3333, 0.8333, 0.1112], ["Si", 0.1667, 1.0, 0.1112], ["Si", 0.3333, 0.3333, 0.1112], ["Si", 0.5, 0.6667, 0.1112], ["Si", 0.5, 0.1667, 0.1112], ["Si", 0.6667, 0.5, 0.1112], ["Si", 0.8333, 0.8333, 0.1112], ["Si", 0.6667, 1.0, 0.1112], ["Si", 0.8333, 0.3333, 0.1112], ["Si", 0.0, 0.6667, 0.1112], ["Si", 0.0, 0.1667, 0.1112], ["C", 0.1667, 0.6667, 0.1251], ["C", 0.3333, 0.0, 0.1251], ["C", 0.1667, 0.1667, 0.1251], ["C", 0.3333, 0.5, 0.1251], ["C", 0.5, 0.8333, 0.1251], ["C", 0.5, 0.3333, 0.1251], ["C", 0.6667, 0.6667, 0.1251], ["C", 0.8333, 0.0, 0.1251], ["C", 0.6667, 0.1667, 0.1251], ["C", 0.8333, 0.5, 0.1251], ["C", 0.0, 0.8333, 0.1251], ["C", 0.0, 0.3333, 0.1251], ["Si", 0.1667, 0.6667, 0.1668], ["Si", 0.3333, 0.0, 0.1668], ["Si", 0.1667, 0.1667, 0.1668], ["Si", 0.3333, 0.5, 0.1668], ["Si", 0.5, 0.8333, 0.1668], ["Si", 0.5, 0.3333, 0.1668], ["Si", 0.6667, 0.6667, 0.1668], ["Si", 0.8333, 0.0, 0.1668], ["Si", 0.6667, 0.1667, 0.1668], ["Si", 0.8333, 0.5, 0.1668], ["Si", 0.0, 0.8333, 0.1668], ["Si", 0.0, 0.3333, 0.1668], ["C", 1.0, 0.5, 0.1806], ["C", 0.1667, 0.8333, 0.1806], ["C", 0.0, 0.0, 0.1806], ["C", 0.1667, 0.3333, 0.1806], ["C", 0.3333, 0.6667, 0.1806], ["C", 0.3333, 0.1667, 0.1806], ["C", 0.5, 0.5, 0.1806], ["C", 0.6667, 0.8333, 0.1806], ["C", 0.5, 1.0, 0.1806], ["C", 0.6667, 0.3333, 0.1806], ["C", 0.8333, 0.6667, 0.1806], ["C", 0.8333, 0.1667, 0.1806], ["Si", 1.0, 0.5, 0.2224], ["Si", 0.1667, 0.8333, 0.2224], ["Si", 0.0, 0.0, 0.2224], ["Si", 0.1667, 0.3333, 0.2224], ["Si", 0.3333, 0.6667, 0.2224], ["Si", 0.3333, 0.1667, 0.2224], ["Si", 0.5, 0.5, 0.2224], ["Si", 0.6667, 0.8333, 0.2224], ["Si", 0.5, 1.0, 0.2224], ["Si", 0.6667, 0.3333, 0.2224], ["Si", 0.8333, 0.6667, 0.2224], ["Si", 0.8333, 0.1667, 0.2224], ["C", 0.1667, 0.6667, 0.2364], ["C", 0.3333, 0.0, 0.2364], ["C", 0.1667, 0.1667, 0.2364], ["C", 0.3333, 0.5, 0.2364], ["C", 0.5, 0.8333, 0.2364], ["C", 0.5, 0.3333, 0.2364], ["C", 0.6667, 0.6667, 0.2364], ["C", 0.8333, 0.0, 0.2364], ["C", 0.6667, 0.1667, 0.2364], ["C", 0.8333, 0.5, 0.2364], ["C", 0.0, 0.8333, 0.2364], ["C", 0.0, 0.3333, 0.2364], ["H", 0.1667, 0.6667, 0.26], ["H", 0.3333, 0.0, 0.26], ["H", 0.1667, 0.1667, 0.26], ["H", 0.3333, 0.5, 0.26], ["H", 0.5, 0.8333, 0.26], ["H", 0.5, 0.3333, 0.26], ["H", 0.6667, 0.6667, 0.26], ["H", 0.8333, 0.0, 0.26], ["H", 0.6667, 0.1667, 0.26], ["H", 0.8333, 0.5, 0.26], ["H", 0.0, 0.8333, 0.26], ["H", 0.0, 0.3333, 0.26], ["O", 0.1941, 0.8208, 0.7728], ["O", 0.9929, 0.9889, 0.9639], ["O", 0.4833, 0.503, 0.6404], ["O", 0.3163, 0.94, 0.6769], ["La", 0.3667, 0.3057, 0.8024], ["O", 0.2198, 0.9018, 0.9027], ["B", 0.4127, 0.5952, 0.7636], ["B", 0.6532, 0.969, 0.7022], ["O", 0.0586, 0.3901, 0.758], ["O", 0.0852, 0.6609, 0.8785], ["O", 0.6288, 0.167, 0.8881], ["O", 0.8186, 0.1366, 0.6403], ["O", 0.8138, 0.682, 0.8713], ["O", 0.2099, 0.3575, 0.7243], ["B", 0.231, 0.3349, 0.6952], ["O", 0.7177, 0.0092, 0.9217], ["B", 0.8308, 0.4759, 0.7053], ["La", 0.5631, 0.4559, 0.7279], ["O", 0.7017, 0.4208, 0.6885], ["O", 0.3397, 0.4619, 0.6824], ["O", 0.4993, 0.4598, 0.9649], ["O", 0.8541, 0.6943, 0.6403], ["O", 0.8756, 0.3007, 0.8271], ["B", 0.1243, 0.5663, 0.892], ["La", 0.2828, 0.7363, 0.819], ["O", 0.4811, 0.5226, 0.7722], ["O", 0.1682, 0.8778, 0.8311], ["B", 0.0651, 0.3118, 0.8807], ["B", 0.0375, 0.5497, 0.6707], ["La", 0.9258, 0.8139, 0.829], ["O", 0.5057, 0.8533, 0.791], ["O", 0.774, 0.0049, 0.6845], ["O", 0.8349, 0.5721, 0.8098], ["B", 0.1686, 0.181, 0.6506], ["O", 0.983, 0.8129, 0.6841], ["O", 0.8638, 0.6731, 0.9646], ["B", 0.0783, 0.2941, 0.7397], ["O", 0.7254, 0.4799, 0.9044], ["O", 0.337, 0.6163, 0.642], ["B", 0.3741, 0.5168, 0.6538], ["La", 0.7956, 0.3002, 0.9241], ["O", 0.5005, 0.9977, 0.9635], ["O", 0.1093, 0.3862, 0.8518], ["O", 0.9765, 0.1566, 0.7372], ["O", 0.1348, 0.8044, 0.9653], ["O", 0.467, 0.713, 0.8474], ["O", 0.1709, 0.2916, 0.8951], ["B", 0.4716, 0.5983, 0.8511], ["O", 0.0859, 0.488, 0.807], ["O", 0.3457, 0.6693, 0.9628], ["O", 0.6877, 0.8732, 0.9647], ["O", 0.6197, 0.3403, 0.8099], ["La", 0.7703, 0.7521, 0.9214], ["O", 0.6988, 0.1096, 0.7859], ["B", 0.003, 0.6815, 0.9537], ["O", 0.9596, 0.9756, 0.8941], ["La", 0.3337, 0.4831, 0.9283], ["La", 0.4945, 0.2704, 0.877], ["O", 0.9229, 0.175, 0.8785], ["O", 0.9993, 0.7, 0.9223], ["O", 0.6729, 0.3326, 0.6404], ["B", 0.9745, 0.7792, 0.6563], ["O", 0.5454, 0.692, 0.913], ["O", 0.2952, 0.1715, 0.6409], ["O", 0.9905, 0.5348, 0.9623], ["B", 0.4727, 0.0236, 0.6724], ["O", 0.3911, 0.2274, 0.7548], ["La", 0.1597, 0.0948, 0.928], ["O", 0.4646, 0.6882, 0.7398], ["O", 0.6956, 0.7159, 0.7264], ["O", 0.4396, 0.3028, 0.9234], ["O", 0.6245, 0.3218, 0.9631], ["O", 0.12, 0.8185, 0.6423], ["O", 0.2912, 0.5808, 0.7775], ["O", 0.4726, 0.4799, 0.8509], ["O", 0.3576, 0.1878, 0.9671], ["O", 0.3011, 0.1297, 0.8427], ["B", 0.1591, 0.441, 0.7837], ["O", 0.1666, 0.3143, 0.9625], ["B", 0.6077, 0.7695, 0.7323], ["La", 0.8299, 0.3723, 0.7744], ["O", 0.0053, 0.5, 0.6425], ["B", 0.2972, 0.0, 0.8389], ["B", 0.7412, 0.0082, 0.9505], ["O", 0.2627, 0.6279, 0.9005], ["B", 0.2085, 0.8161, 0.6683], ["O", 0.1773, 0.3161, 0.6382], ["B", 0.9092, 0.0373, 0.8749], ["B", 0.5964, 0.9807, 0.7836], ["B", 0.2769, 0.9311, 0.752], ["B", 0.6317, 0.3017, 0.6689], ["O", 0.5065, 0.0027, 0.6422], ["O", 0.6957, 0.8716, 0.6407], ["O", 0.9462, 0.4706, 0.6932], ["B", 0.7282, 0.4558, 0.824], ["O", 0.9678, 0.8452, 0.7743], ["O", 0.6673, 0.9199, 0.7301], ["La", 0.6931, 0.088, 0.846], ["O", 0.7317, 0.4401, 0.8547], ["O", 0.8321, 0.9642, 0.8499], ["O", 0.1579, 0.6799, 0.6784], ["La", 0.4463, 0.8529, 0.9235], ["B", 0.086, 0.8564, 0.7637], ["B", 0.1089, 0.7659, 0.9012], ["O", 0.0323, 0.0468, 0.6401], ["O", 0.5351, 0.9672, 0.6938], ["B", 0.4831, 0.3174, 0.9539], ["O", 0.4207, 0.9886, 0.8402], ["O", 0.8266, 0.5229, 0.7325], ["B", 0.7632, 0.0055, 0.6538], ["O", 0.1626, 0.1994, 0.6828], ["O", 0.1812, 0.3306, 0.7938], ["O", 0.165, 0.9428, 0.7386], ["O", 0.42, 0.0184, 0.7518], ["O", 0.0257, 0.4197, 0.8975], ["B", 0.479, 0.1705, 0.75], ["La", 0.9347, 0.9448, 0.7184], ["B", 0.0204, 0.3838, 0.83], ["O", 0.8176, 0.1426, 0.9649], ["O", 0.529, 0.1767, 0.6802], ["O", 0.6197, 0.2605, 0.7446], ["B", 0.7682, 0.5418, 0.8775]]}, "definitions": "The barrier for holes is the channel's valence edge less the insulator's, and that for electrons is the insulator's conduction edge less the channel's. By our own rule, the glass's valence edge passes over one filled level for every 20 anions, which in oxides usually puts it 0.2 to 0.7 eV under the highest, and with nitrogen can put it further. Its conduction edge passes over up to as many empty levels that are spread over fewer than ten atoms.", "run_times": ["r²SCAN and HSE06 on the channel's crystal (8 atoms): 8 s on 16 vCPUs (Intel Xeon).", "melt, quench and vibrations of the glass with PET-MAD, 6 runs (115 atoms): 2,564 to 2,788 s each on 4 vCPUs (AMD EPYC).", "r²SCAN relaxation of the glass in the DFT code, 6 runs (115 atoms): 233 to 749 s each on 16 vCPUs (AMD EPYC).", "levels of the glass in the DFT code, once with HSE06 and twice with dielectric-dependent PBE0, 6 runs (115 atoms): 263 to 948 s each on 16 vCPUs (AMD EPYC, Intel Xeon).", "melt and quench of the insulator on the channel with PET-MAD, 10 runs (290 atoms): 742 to 2,698 s each on 16 vCPUs (AMD EPYC, Intel Xeon).", "r²SCAN relaxation of the stack in the DFT code, 10 runs (386 atoms): 237 to 485 s each on 16 vCPUs (AMD EPYC, Intel Xeon)."]}